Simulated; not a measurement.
{"material": "amorphous SiO₂/largely crystalline HfO₂ with an oxide layer of 50% Hg and 50% Yb", "family": "dipole layers between amorphous silica and largely crystalline hafnia", "design": {"dopant": "Yb", "codopant": "Hg", "share": 50}, "added_cations_1e14_per_cm2": {"Hg": 3.63, "Yb": 3.63}, "method": "Learned potentials made this structure. NEP89 quenched the two films, and PET-MAD relaxed them, and then, with every mass set to 25 u, melted the middle of the stack at 5000 K, held it at 3200 K for 4.5 ps, cooled it to 1400 K in 9 ps and then to 100 K, and relaxed it. r²SCAN in VASP at 420 eV (PAW, Γ point, dipole correction) then relaxed it for up to 12 steps, towards 0.12 eV/Å. Atoms tagged 0 stayed where the potentials put them, and those tagged 2 moved as one body. A threshold shift is the vacuum step of a blank, which is the same stack with a layer of HfO₂, less this stack's. The learned potential is poor for open 4f shells, so it melted Lu in place of Yb, and only the DFT relaxation tells the two apart. There Yb is trivalent, with its 4f electrons held in the core, so their levels are left out of the gap. Our DFT code has no PAW file of Eu, Gd or Yb with 4f in the core, so VASP calculated these cells. The undoped ones are our DFT code's.", "check_against_measurements": "This method missed its check: for six elements, differences between mean shifts were 0.32 V off, where 0.25 was allowed and predicting no change gives 0.44. That supports a large change's direction, and not its size. The other quantities are unchecked. No measured shift was compared for Hg. No measured shift was compared for Yb.", "limits": "There is no silicon channel, gate metal or fixed charge, and the layer was put at the interface by hand. The potentials have no explicit long-range electrostatics. PET-MAD's energies favour large dipoles more than r²SCAN's do, so it probably exaggerates differences between layers. The slab's free faces can set its gap. The melt's height is fixed by an assumed volume for each oxide, which the added thickness mostly repeats.", "note": "This is one small glass. Its step scatters from glass to glass by 0.6 to 1.2 V, depending on the layer, so only the mean of many is a prediction. A state's shares are of its weight inside VASP's PAW spheres, and another division would give other shares.", "zero_of_the_shifts": "The blank only adds HfO₂ to HfO₂, which should shift nothing, yet its vacuum step lies 0.26 ± 0.05 V from that of the stack with no layer, for an unknown cause. So the zero of these shifts is unsure by about that much, and those from the blank were mostly more negative than the measured ones.", "r2SCAN": {"vacuum_step_hafnia_less_silica_eV": -0.324, "slab_gap_eV": 2.663, "highest_filled_state_shares": {"O": 0.93, "Si": 0.0, "Hf": 0.06, "Hg": 0.0, "Yb": 0.0}, "lowest_empty_state_shares": {"O": 0.38, "Si": 0.02, "Hf": 0.02, "Hg": 0.5, "Yb": 0.07}, "threshold_shift_V": -1.268, "largest_force_left_eV_per_angstrom": 0.386, "dopants": {"Hg": {"effective_coordination_number": 2.71, "oxygen_bond_angstrom": 2.092, "share_of_its_oxygens_on_Si": 0.33, "share_of_its_oxygens_on_Hf": 0.75}, "Yb": {"effective_coordination_number": 4.96, "oxygen_bond_angstrom": 2.195, "share_of_its_oxygens_on_Si": 0.47, "share_of_its_oxygens_on_Hf": 0.59}}, "Si_O_Si_bridges": 43, "oxygens_on_one_Si": 10, "O_O_bonds": 0}, "structure_from_the_learned_potentials": {"cell_angstrom": [10.5, 10.5, 29.0], "elements": "O O O Si O O Si O O Si Si Si O O Si Si O Si O Si O Si Si Si O O Si O Si O O O Si Si O O Si O O Si O O Si O O O O O O O O O O Si O Si Si O O Si O O O O O O O O Si O O O O O O O Hf Hf Hf Hf Hf Hf O Hf O Hf O O O O Hf O Hf O O O Hf O O Hf O O O O O O Hf Hf O O O O Hf Hf O O O O O O O O O O Hf O O O O O Hf Hf Hf Hf O Hf O Hf O O O O O Hf Hg Yb Yb O O Hg Hg Yb O O O Hg O O Yb O O O", "tags": "100100001000001110111101111100100010100001000010111100110001100001110101211222212111111212221122221122111111212121212111212221212211222212121221111111111111111111", "positions_angstrom": [[1.083, 9.641, 12.43], [1.394, 6.51, 7.533], [8.62, 4.161, 5.275], [0.893, 5.776, 10.656], [8.257, 10.079, 8.815], [5.277, 7.773, 5.747], [3.845, 8.242, 6.315], [9.301, 0.424, 6.714], [5.576, 8.06, 10.278], [4.896, 7.31, 9.026], [1.675, 0.043, 8.901], [8.517, 4.153, 8.403], [9.757, 8.275, 7.447], [2.667, 0.768, 7.864], [8.052, 10.207, 10.377], [7.187, 2.184, 11.278], [6.013, 9.169, 12.854], [6.628, 7.547, 6.601], [4.102, 6.186, 9.898], [2.528, 10.287, 11.901], [3.781, 2.48, 9.888], [6.968, 4.922, 13.85], [4.367, 3.67, 6.318], [5.382, 9.214, 11.353], [9.115, 9.266, 11.16], [10.112, 5.261, 11.565], [8.536, 4.865, 11.37], [9.503, 8.139, 13.348], [2.022, 5.938, 6.15], [6.277, 7.185, 8.168], [3.77, 9.302, 11.475], [3.202, 4.806, 6.184], [3.911, 0.792, 6.853], [8.727, 9.536, 7.364], [6.378, 2.531, 9.874], [3.847, 7.892, 7.919], [9.956, 9.454, 12.58], [3.892, 2.138, 5.895], [4.679, 3.568, 7.907], [0.535, 7.675, 8.253], [0.061, 2.708, 6.444], [8.242, 3.332, 11.764], [7.195, 4.681, 5.946], [7.486, 8.92, 6.533], [1.434, 8.998, 8.497], [0.747, 5.16, 5.433], [9.309, 0.27, 13.37], [3.81, 9.864, 6.072], [0.261, 6.919, 9.682], [8.404, 1.169, 10.92], [6.219, 1.777, 12.529], [2.0, 2.8, 11.928], [7.202, 4.192, 7.483], [10.064, 4.243, 6.095], [7.465, 5.572, 12.376], [3.706, 6.081, 11.517], [5.148, 2.332, 8.836], [7.341, 6.294, 5.884], [0.371, 0.977, 8.7], [2.741, 3.484, 10.667], [2.086, 0.297, 10.42], [2.702, 7.331, 5.561], [9.688, 4.899, 7.546], [8.979, 2.593, 8.52], [5.714, 4.137, 5.468], [1.657, 4.479, 9.926], [3.8, 4.413, 11.632], [8.244, 4.962, 9.773], [9.943, 1.676, 7.568], [3.169, 0.762, 12.98], [5.21, 1.019, 7.849], [6.431, 10.267, 10.665], [10.007, 0.782, 23.725], [1.254, 9.551, 18.135], [10.037, 4.475, 20.002], [1.258, 3.175, 21.709], [3.01, 4.592, 22.19], [1.258, 1.93, 23.297], [8.264, 7.174, 23.3], [9.907, 5.728, 18.275], [6.51, 4.594, 22.189], [8.14, 3.092, 19.528], [2.417, 0.525, 16.164], [8.389, 8.461, 19.546], [4.959, 4.74, 17.561], [1.205, 3.249, 19.531], [6.602, 9.448, 20.055], [8.269, 8.424, 21.717], [3.428, 2.954, 15.274], [1.26, 5.703, 21.91], [10.011, 9.839, 22.203], [1.261, 8.424, 21.717], [4.797, 8.48, 19.648], [7.243, 1.658, 18.585], [10.014, 8.471, 23.679], [3.009, 8.473, 23.673], [8.259, 1.928, 23.295], [3.007, 3.225, 23.665], [0.873, 3.917, 17.646], [5.508, 7.789, 14.326], [10.008, 3.224, 23.67], [4.758, 0.454, 21.906], [9.978, 9.676, 20.074], [9.952, 5.575, 16.204], [6.477, 4.306, 20.068], [3.05, 9.659, 19.988], [3.156, 0.17, 17.913], [1.694, 2.366, 16.274], [4.761, 5.707, 21.902], [10.076, 7.181, 19.784], [6.507, 3.224, 23.661], [4.333, 7.133, 15.715], [3.007, 9.841, 22.199], [6.48, 0.259, 17.332], [3.014, 6.03, 23.718], [5.892, 6.858, 19.332], [8.261, 0.451, 21.911], [1.167, 6.771, 17.973], [2.931, 4.338, 20.014], [9.966, 1.956, 19.518], [3.009, 0.784, 23.721], [3.287, 7.057, 19.534], [1.257, 0.452, 21.912], [4.756, 3.18, 21.706], [6.509, 9.842, 22.198], [4.862, 9.43, 17.863], [6.511, 6.03, 23.717], [4.52, 6.816, 12.688], [8.265, 3.175, 21.709], [8.262, 5.704, 21.906], [10.152, 0.368, 18.291], [4.735, 5.2, 19.465], [4.758, 1.93, 23.291], [4.762, 7.177, 23.296], [10.01, 6.029, 23.722], [10.011, 4.59, 22.194], [8.412, 9.842, 17.937], [1.261, 7.176, 23.301], [8.104, 4.029, 14.513], [6.512, 8.472, 23.67], [2.014, 1.729, 18.493], [4.76, 8.429, 21.714], [6.507, 0.784, 23.719], [1.415, 8.116, 19.576], [0.196, 1.988, 12.913], [3.979, 2.709, 13.208], [9.374, 3.482, 16.018], [6.802, 1.493, 15.733], [10.233, 1.531, 16.69], [2.707, 6.815, 16.747], [9.797, 6.907, 14.81], [7.133, 0.302, 13.989], [6.854, 6.373, 14.68], [5.577, 4.104, 14.068], [8.46, 4.179, 17.887], [6.544, 6.397, 17.055], [0.62, 3.089, 14.769], [2.082, 6.408, 11.586], [5.291, 3.115, 16.217], [8.324, 7.042, 18.053], [4.751, 1.441, 17.491], [6.397, 9.331, 15.421]]}, "structure_after_r2SCAN": {"cell_angstrom": [10.5, 10.5, 29.0], "elements": "O O O Si O O Si O O Si Si Si O O Si Si O Si O Si O Si Si Si O O Si O Si O O O Si Si O O Si O O Si O O Si O O O O O O O O O O Si O Si Si O O Si O O O O O O O O Si O O O O O O O Hf Hf Hf Hf Hf Hf O Hf O Hf O O O O Hf O Hf O O O Hf O O Hf O O O O O O Hf Hf O O O O Hf Hf O O O O O O O O O O Hf O O O O O Hf Hf Hf Hf O Hf O Hf O O O O O Hf Hg Yb Yb O O Hg Hg Yb O O O Hg O O Yb O O O", "tags": "100100001000001110111101111100100010100001000010111100110001100001110101211222212111111212221122221122111111212121212111212221212211222212121221111111111111111111", "positions_angstrom": [[1.08, 9.416, 12.343], [1.394, 6.51, 7.533], [8.62, 4.161, 5.275], [0.925, 5.754, 10.641], [8.257, 10.079, 8.815], [5.277, 7.773, 5.747], [3.845, 8.242, 6.315], [9.301, 0.424, 6.714], [5.609, 8.009, 10.28], [4.896, 7.31, 9.026], [1.675, 0.043, 8.901], [8.517, 4.153, 8.403], [9.757, 8.275, 7.447], [2.667, 0.768, 7.864], [8.023, 10.14, 10.378], [7.195, 2.145, 11.248], [6.024, 9.14, 12.812], [6.628, 7.547, 6.601], [4.094, 6.169, 9.85], [2.491, 10.167, 11.878], [3.789, 2.44, 9.863], [6.976, 4.8, 13.815], [4.367, 3.67, 6.318], [5.374, 9.173, 11.333], [9.051, 9.159, 11.165], [10.144, 5.226, 11.54], [8.564, 4.833, 11.353], [9.433, 8.094, 13.435], [2.022, 5.938, 6.15], [6.277, 7.185, 8.168], [3.762, 9.245, 11.412], [3.202, 4.806, 6.184], [3.911, 0.792, 6.853], [8.727, 9.536, 7.364], [6.396, 2.519, 9.847], [3.847, 7.892, 7.919], [9.956, 9.316, 12.563], [3.892, 2.138, 5.895], [4.679, 3.568, 7.907], [0.535, 7.675, 8.253], [0.061, 2.708, 6.444], [8.273, 3.285, 11.68], [7.195, 4.681, 5.946], [7.486, 8.92, 6.533], [1.434, 8.998, 8.497], [0.747, 5.16, 5.433], [9.401, 0.196, 13.298], [3.81, 9.864, 6.072], [0.287, 6.912, 9.683], [8.392, 1.092, 10.935], [6.225, 1.713, 12.484], [2.03, 2.793, 11.877], [7.202, 4.192, 7.483], [10.064, 4.243, 6.095], [7.5, 5.514, 12.375], [3.756, 6.036, 11.478], [5.148, 2.332, 8.836], [7.341, 6.294, 5.884], [0.371, 0.977, 8.7], [2.763, 3.475, 10.619], [2.049, 0.266, 10.428], [2.702, 7.331, 5.561], [9.688, 4.899, 7.546], [8.979, 2.593, 8.52], [5.714, 4.137, 5.468], [1.674, 4.464, 9.878], [3.847, 4.371, 11.567], [8.253, 4.975, 9.761], [9.943, 1.676, 7.568], [3.083, 0.676, 12.947], [5.21, 1.019, 7.849], [6.396, 10.236, 10.611], [10.133, 0.379, 23.521], [1.351, 9.256, 17.965], [10.158, 4.097, 19.83], [1.384, 2.772, 21.505], [3.136, 4.189, 21.986], [1.384, 1.527, 23.093], [8.389, 6.771, 23.096], [10.083, 5.359, 18.118], [6.636, 4.19, 21.986], [8.287, 2.741, 19.372], [2.54, 0.218, 16.002], [8.488, 8.063, 19.364], [5.064, 4.48, 17.398], [1.341, 2.878, 19.363], [6.729, 9.094, 19.878], [8.395, 8.021, 21.514], [3.519, 2.683, 15.184], [1.385, 5.3, 21.706], [10.136, 9.436, 21.999], [1.387, 8.021, 21.513], [4.936, 8.137, 19.453], [7.451, 1.289, 18.436], [10.139, 8.068, 23.475], [3.135, 8.07, 23.469], [8.385, 1.524, 23.091], [3.133, 2.822, 23.461], [0.955, 3.583, 17.501], [5.622, 7.702, 14.247], [10.134, 2.82, 23.466], [4.884, 0.051, 21.702], [10.087, 9.281, 19.877], [10.073, 5.221, 16.04], [6.594, 3.941, 19.865], [3.168, 9.289, 19.793], [3.282, -0.15, 17.731], [1.774, 2.042, 16.141], [4.887, 5.304, 21.698], [10.212, 6.811, 19.617], [6.632, 2.821, 23.457], [4.152, 7.314, 15.339], [3.133, 9.438, 21.995], [6.607, -0.058, 17.172], [3.14, 5.627, 23.514], [6.067, 6.531, 19.24], [8.387, 0.048, 21.707], [1.282, 6.447, 17.822], [3.064, 3.993, 19.829], [10.131, 1.594, 19.325], [3.134, 0.381, 23.517], [3.438, 6.711, 19.312], [1.383, 0.049, 21.708], [4.882, 2.777, 21.502], [6.634, 9.438, 21.994], [5.004, 9.131, 17.704], [6.636, 5.627, 23.513], [4.642, 6.759, 12.584], [8.391, 2.772, 21.505], [8.387, 5.3, 21.702], [10.193, -0.004, 18.124], [4.84, 4.917, 19.334], [4.883, 1.527, 23.087], [4.888, 6.774, 23.092], [10.136, 5.626, 23.518], [10.136, 4.187, 21.99], [8.496, 9.442, 17.77], [1.387, 6.772, 23.097], [8.124, 3.881, 14.43], [6.638, 8.069, 23.466], [2.262, 1.463, 18.309], [4.886, 8.026, 21.51], [6.632, 0.381, 23.515], [1.515, 7.794, 19.39], [0.264, 1.875, 12.73], [3.992, 2.603, 13.125], [9.414, 3.125, 15.853], [7.026, 1.337, 15.649], [10.352, 1.18, 16.548], [2.71, 6.726, 16.493], [9.794, 6.667, 14.752], [7.254, 0.204, 13.895], [6.847, 6.204, 14.702], [5.589, 3.97, 13.987], [8.575, 3.841, 17.73], [6.843, 5.723, 17.04], [0.702, 2.82, 14.668], [2.125, 6.353, 11.579], [5.402, 2.818, 16.096], [8.519, 6.678, 17.858], [4.907, 1.115, 17.301], [6.561, 9.23, 15.323]]}, "run_times": ["melt and quench of 2 cells with the learned potential PET-MAD, 64 runs (162 atoms): 2,066 to 5,110 s each on 4 vCPUs (AMD EPYC, Intel Xeon).", "r²SCAN relaxation in VASP, 114 runs (162 atoms): 1,235 to 19,064 s each on 16 vCPUs (AMD EPYC, Intel Xeon).", "HSE06 single point in VASP, 3 runs (162 atoms): 1,603 to 1,974 s each on 16 vCPUs (AMD EPYC)."]}